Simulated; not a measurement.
{"formula": "Ta2O5", "space_group": "C2", "property": "dielectric response", "method": {"name": "r²SCAN perturbation theory, at 0 K", "program": "our DFT code", "known_error": "In our tests against measurements, in r²SCAN, electronic permittivities over 5, in transition metals' compounds, were typically 16% too high (12 crystals)."}, "notes": ["The indices and the reflectance, at normal incidence, hold well below the gap and above the vibrations, and the polarisability is by Clausius and Mossotti's relation. A single permittivity is a mean over directions, and the single index and the reflectance follow from the mean electronic permittivity. The principal indices are listed lowest first, and the birefringence is their spread.", "Tensors have x along a and y in the plane of a and b, and a Born tensor is that of the atom at its site's listed position, with a row for each direction of the field. An element's sites are numbered in the structure's order.", "The listed frequencies are harmonic, at Γ and transverse, with each degenerate set given once, and a negative one is imaginary. Stability away from Γ wasn't calculated.", "The values leave out spin–orbit coupling.", "The remaining notes are on the crystal's structure and ground state.", "The gap in r²SCAN is typically 20 to 30% too narrow, by our tests."], "caution": "Some of these results are doubtful; see the notes after them.", "values": {"static_permittivity": null, "electronic_permittivity": 5.49, "ionic_permittivity": null, "refractive_index": 2.34, "principal_refractive_indices": [2.191, 2.296, 2.531], "birefringence": 0.34, "reflectance_below_the_gap": 0.161, "electronic_polarisability_Å3_per_formula_unit": 11.2, "static_permittivity_tensor": null, "electronic_permittivity_tensor": [[5.38, 0, 0.34], [0, 4.8, 0], [0.34, 0, 6.29]], "born_charges_e": [{"site": "Ta", "mean": 5.8, "tensor": [[5.46, -0.37, 0.47], [-0.63, 4.82, -0.57], [0.46, 0.44, 7.12]]}, {"site": "O1", "mean": -2.46, "tensor": [[-3.13, 0, -0.19], [0, -2.22, 0], [-0.01, 0, -2.04]]}, {"site": "O2", "mean": -2.42, "tensor": [[-2.31, 1.38, -0.08], [0.72, -2.88, -0.75], [-0.17, -1.41, -2.07]]}, {"site": "O3", "mean": -2.15, "tensor": [[-1.58, 0.05, -0.3], [0.1, -0.82, 0.01], [-0.28, -0.14, -4.03]]}], "infrared_active_frequencies_cm-1": [-21, 118, 209, 230, 262, 290, 343, 405, 416, 468, 514, 542, 559, 580, 701, 726, 754, 779], "permittivity_that_each_adds": null, "other_optical_frequencies_cm-1": [], "highest_polar_longitudinal_frequency_cm-1": 831}, "measured": ["Measured on Ta2O5 (phase not stated): electronic permittivity 4.84 (refractive index squared).", "Measured on Ta2O5 (phase not stated): electronic permittivity 4.84 (from refractive index squared).", "Measured on Ta2O5 (phase not stated): refractive index 2.28 (at 400 nm).", "Measured on Ta2O5 (phase not stated): refractive index 2.24 (single crystal, at 514.5 nm)."], "structure": {"cell": {"a": 6.028, "b": 5.129, "c": 5.768, "beta": 118.21}, "sites": [["Ta", "4c", 0.1906, 0, 0.7938], ["O", "2a", 0, 0.7608, 0], ["O", "4c", 0.0751, 0.3295, 0.8522], ["O", "4c", 0.1751, 0.9763, 0.4597]], "relaxed_in": "r²SCAN", "starting_structure": "a calculated one from the Materials Project"}, "ground_state": {"method": "r²SCAN", "program": "our DFT code", "energy_above_hull_meV_per_atom": 413, "magnetic_order": "none"}, "repeats": [{"of": "the dielectric response", "report": ["Where the record gives no value, any figure that this repeat has for it isn't a value either.", "VASP calculated the response to a field from finite fields, and the vibrations at Γ from displacements in r²SCAN, for the crystal as our DFT code relaxed it.", "Electronic permittivity ε∞, with the ions held: 4.79 along b, and from 5.26 to 6.40 in the plane of a and c, with a mean of 5.48. Well below the gap and above the vibrations, the mean gives a refractive index of 2.342, and the birefringence is 0.341.", "Born charges in e, as means over directions: Ta +5.80 (principal values +4.53, +5.60 and +7.26), O1 −2.46 (principal values −3.14, −2.22 and −2.03), O2 −2.42 (principal values −4.03, −2.32 and −0.90), O3 −2.15 (principal values −4.07, −1.56 and −0.81).", "The static permittivity is too unsure to count as a result. A polar vibration, at 13i cm⁻¹, is too near zero to tell whether the crystal would distort, since for such a vibration a real frequency under 30 cm⁻¹ can't be told from an imaginary one. From the electrons and the real vibrations alone, the static permittivity would be 9.81 along b, and from 16.7 to 22.1 in the plane of a and c, with a mean of 16.2.", "Optical vibrations at Γ, without the longitudinal shift, run from 13i to 786 cm⁻¹, and number 18. The lowest one's kinetic energy is 57% O and 43% Ta, and the highest one's 99% O. With the field that a long polar wave brings, the highest frequency in any direction is 840 cm⁻¹, and that vibration's kinetic energy is 93% O.", "By site, the lowest vibration's kinetic energy is 43% Ta, 36% O1 and 16% O2.", "Ta moves in a soft vibration here.", "VASP's response to a field is on a fixed k-mesh, and unlike our DFT code's has no test of its own error. We set its finite fields up to 2.5 times as strong as those from which VASP warns of tunnelling.", "VASP gives no static permittivity."]}], "notes_on_the_results": {"notes": ["The static permittivity is too unsure to count as a result. A polar vibration, at 21i cm⁻¹, is too near zero to tell whether the crystal would distort, since for such a vibration a real frequency under 30 cm⁻¹ can't be told from an imaginary one. From the electrons and the real vibrations alone, the static permittivity would be 9.92 along b, and from 17.1 to 22.5 in the plane of a and c, with a mean of 16.5.", "The lowest optical vibration's kinetic energy is 58% O and 42% Ta, and the highest one's 99% O.", "By site, the lowest vibration's kinetic energy is 42% Ta, 37% O1 and 17% O2.", "The remaining notes are on the crystal's structure and ground state.", "The crystal lies 413 meV per atom above another structure of this formula, one built by analogy with a form of Nb₂O₅, in space group C2/c."]}, "run_times": {"this_property": ["Our DFT code, r²SCAN DFPT Γ-point phonons, permittivity and Born charges with their ground state (7 atoms, 128 k-points, further k-points of its own for the field's response): 26 s on 4 vCPUs (Intel Xeon 6975P-C).", "Our DFT code, r²SCAN DFPT Γ-point phonons with their ground state (7 atoms, 486 k-points): 1.9 min on 4 vCPUs (Intel Xeon Platinum 8488C).", "Together these used 9.3 vCPU-minutes."]}}